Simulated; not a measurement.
{"material": "amorphous Al₅₇Ge₃₁Y₁₂ oxide", "family": "silicate glasses and oxynitrides", "design": {"base": "Al", "second": "Y", "second_percent": 12, "third": "Ge", "third_percent": 31, "fourth": null, "fourth_percent": 0, "nitrogen": 0}, "nominal_atomic_percent": {"Al": 21.47, "Ge": 11.68, "O": 62.34, "Y": 4.52}, "method": "One cell of this glass, which learned potentials quenched from the melt and DFT then relaxed. One cell's values scatter about the glass's. Springs kept the hot anions from pairing. So fast a quench leaves more disorder than a real glass has, and the composition may really crystallise or unmix. VASP then calculated the cells in r²SCAN+rVV10 at one k-point, without spin. A cell counts as relaxed if no force is over 0.15 eV/Å. A learned potential proposes how the ions follow a strain or a field, and directions in which it slides are pinned. That can leave one cell's modulus a fifth too high. The moduli are Voigt's averages, an upper bound. Neighbours are counted within 1.32 times the cation's usual distance to its three nearest anions, and their means are over the cations. The mean bond length averages each kind of bond's median. The formation energy is from the elements' crystals and molecules, whose runs had their own cutoff and k-meshes, with no correction. The electrons' responses are plain r²SCAN's. The spectrum is of independent electrons on a finer mesh, with the empty bands raised by HSE06's shift. Tauc's line is fitted where α is 30,000 to 200,000 per cm, and no gap is given where it ends well below the cells' lowest transitions. The index is at 633 nm, from ε∞ in a finite field, with that spectrum's dispersion.", "check_against_measurements": {"summary": "Against measurements on dense films and bulk glasses of oxides and oxynitrides, this method's mean error, and its root-mean-square error in a change, were: density 1% low and 5% (45 cases); Young's modulus 18% low and 21% (29 cases); index 1% high and 3% (34 cases); dielectric constant κ 3% low and 37% (76 cases); Tauc gap 13% low and 23% (31 cases, and 1 with no value). Over amorphous materials of all sorts, they were 1% high and 2% for 50 bond lengths, and 1% high and 13% for 53 coordination numbers. No formation energy or thermal conductivity was compared.", "properties": {"density": {"bar": "met", "least_change_taken_as_resolved": "12%"}, "Young's modulus": {"bar": "missed, with an error in a change of 21% (23% among films), against a bar of 11% and 64% for predicting no change", "least_change_taken_as_resolved": "26%"}, "refractive index": {"bar": "missed, with an error in a change of 4.1% among films, against a bar of 3.5% and 19% for predicting no change", "least_change_taken_as_resolved": "7%"}, "dielectric constant κ": {"bar": "missed, with an error in a change of 37% (45% among films), against a bar of 15% and 90% for predicting no change", "least_change_taken_as_resolved": "57%"}, "Tauc gap": {"bar": "missed, with an error in a change of 23%, against a bar of 9% and 39% for predicting no change", "least_change_taken_as_resolved": "26%"}, "mean bond length": {"bar": "missed, with an error in a change of 2.7% among films, against a bar of 2% and 22% for predicting no change", "least_change_taken_as_resolved": "4%"}, "mean coordination number": {"bar": "missed, with an error in a change of 13% (15% among films), against a bar of 10% and 69% for predicting no change", "least_change_taken_as_resolved": "17%"}}}, "atoms_in_the_cell": {"Al": 21, "Ge": 11, "O": 61, "Y": 5}, "density_g_per_cm3": 3.989, "youngs_modulus_gpa": 105.625, "mean_coordination": 4.757, "mean_bond_length_angstrom": 1.898, "formation_energy_ev_per_atom": -2.783, "bulk_modulus_gpa": 97.815, "shear_modulus_gpa": 40.009, "failures": [], "structure_from_the_learned_potential": {"cubic_cell_side_angstrom": 10.524, "positions_angstrom": {"Al": [[6.998, 9.53, 9.183], [7.291, 8.487, 3.456], [9.587, 8.602, 7.464], [0.82, 6.837, 7.472], [7.717, 6.039, 1.028], [5.473, 7.464, 1.092], [5.095, 9.694, 6.311], [6.098, 3.961, 3.158], [0.865, 5.728, 4.506], [4.58, 8.562, 8.947], [2.881, 6.164, 9.563], [0.442, 2.582, 4.198], [9.469, 3.202, 10.403], [6.545, 1.395, 4.785], [8.553, 6.234, 5.926], [2.107, 3.307, 9.616], [3.268, 2.516, 2.436], [5.749, 1.685, 7.616], [2.966, 7.584, 5.587], [2.058, 8.901, 0.47], [4.008, 5.013, 4.455]], "Ge": [[5.082, 10.394, 1.786], [2.317, 3.169, 6.181], [1.338, 1.294, 0.603], [9.262, 8.884, 0.027], [2.919, 7.245, 2.587], [6.082, 6.728, 5.305], [9.545, 0.246, 5.586], [10.336, 2.242, 7.526], [6.592, 1.838, 10.07], [0.02, 8.631, 3.537], [9.063, 4.504, 3.368]], "O": [[5.828, 5.125, 4.432], [10.367, 0.464, 7.412], [4.292, 3.794, 3.041], [6.937, 0.733, 8.721], [1.689, 1.508, 9.373], [5.802, 2.964, 8.945], [3.805, 3.924, 5.905], [1.133, 8.032, 2.212], [3.04, 9.203, 9.497], [1.199, 3.965, 5.003], [10.523, 7.31, 4.626], [1.869, 1.997, 3.4], [3.375, 9.093, 6.382], [2.872, 8.392, 4.001], [1.319, 3.331, 7.674], [0.419, 10.186, 4.472], [6.673, 2.341, 3.291], [8.776, 9.313, 6.137], [4.157, 8.906, 1.541], [0.625, 3.926, 10.308], [1.244, 6.257, 9.022], [3.4, 4.493, 9.392], [4.415, 0.586, 7.577], [4.203, 6.871, 8.686], [7.782, 7.041, 4.549], [6.592, 2.266, 6.268], [9.212, 2.841, 8.645], [5.102, 0.375, 5.019], [0.42, 9.067, 10.265], [8.887, 4.841, 0.332], [2.496, 7.01, 0.611], [7.821, 2.466, 0.543], [7.564, 4.818, 2.5], [6.939, 7.425, 2.058], [5.375, 0.965, 0.436], [2.485, 5.819, 3.668], [4.477, 6.534, 2.266], [5.873, 8.981, 7.771], [1.949, 10.432, 1.398], [1.77, 6.351, 6.106], [2.564, 2.628, 0.847], [8.992, 9.13, 2.906], [8.193, 0.676, 4.516], [10.044, 2.087, 5.697], [6.547, 10.042, 2.675], [8.078, 10.109, 0.346], [9.59, 6.782, 7.21], [0.822, 8.599, 7.473], [6.909, 6.072, 6.784], [2.226, 1.434, 6.03], [4.311, 6.489, 5.601], [9.052, 7.261, 0.619], [8.562, 8.738, 8.866], [10.514, 5.339, 2.832], [4.1, 0.989, 2.695], [9.568, 2.826, 3.166], [10.177, 1.661, 0.813], [6.206, 5.987, 0.056], [9.256, 4.86, 5.088], [5.909, 8.488, 4.954], [5.828, 8.639, 10.221]], "Y": [[2.914, 0.131, 4.333], [2.168, 10.398, 7.845], [5.639, 5.19, 8.629], [8.347, 0.965, 2.247], [0.273, 5.93, 0.594]]}}, "structure_relaxed_by_dft": {"cubic_cell_side_angstrom": 10.506, "positions_angstrom": {"Al": [[6.993, 9.518, 9.176], [7.294, 8.477, 3.445], [9.574, 8.581, 7.447], [0.814, 6.8, 7.463], [7.717, 6.039, 1.024], [5.476, 7.445, 1.095], [5.098, 9.67, 6.298], [6.086, 3.953, 3.135], [0.864, 5.718, 4.489], [4.575, 8.559, 8.927], [2.888, 6.151, 9.546], [0.434, 2.57, 4.203], [9.451, 3.195, 10.402], [6.536, 1.409, 4.784], [8.514, 6.206, 5.93], [2.105, 3.302, 9.597], [3.257, 2.508, 2.422], [5.735, 1.688, 7.6], [2.947, 7.565, 5.587], [2.054, 8.887, 0.486], [4.004, 5.014, 4.417]], "Ge": [[5.065, 10.373, 1.787], [2.308, 3.186, 6.18], [1.328, 1.289, 0.598], [9.255, 8.873, 0.028], [2.939, 7.251, 2.58], [6.069, 6.716, 5.275], [9.522, 0.247, 5.589], [10.327, 2.227, 7.538], [6.574, 1.837, 10.055], [0.038, 8.632, 3.515], [9.036, 4.49, 3.366]], "O": [[5.829, 5.102, 4.422], [10.33, 0.443, 7.409], [4.287, 3.789, 3.009], [6.923, 0.735, 8.701], [1.66, 1.505, 9.34], [5.774, 2.964, 8.93], [3.804, 3.922, 5.871], [1.151, 8.038, 2.182], [3.04, 9.192, 9.498], [1.185, 3.963, 4.994], [0.03, 7.309, 4.601], [1.858, 2.002, 3.387], [3.384, 9.058, 6.395], [2.862, 8.388, 4.007], [1.313, 3.351, 7.678], [0.421, 10.189, 4.455], [6.662, 2.336, 3.28], [8.765, 9.274, 6.111], [4.134, 8.872, 1.552], [0.631, 3.902, 10.319], [1.244, 6.244, 9.019], [3.397, 4.481, 9.365], [4.402, 0.584, 7.576], [4.196, 6.868, 8.658], [7.779, 7.029, 4.54], [6.591, 2.285, 6.264], [9.188, 2.836, 8.646], [5.101, 0.387, 5.023], [0.429, 9.09, 10.236], [8.877, 4.834, 0.334], [2.523, 6.99, 0.614], [7.797, 2.474, 0.552], [7.543, 4.815, 2.484], [6.951, 7.422, 2.045], [5.346, 0.966, 0.435], [2.476, 5.813, 3.645], [4.503, 6.523, 2.301], [5.878, 8.972, 7.762], [1.941, 10.417, 1.413], [1.763, 6.319, 6.097], [2.583, 2.609, 0.822], [8.987, 9.128, 2.878], [8.165, 0.667, 4.516], [10.022, 2.091, 5.705], [6.534, 10.018, 2.669], [8.052, 10.096, 0.327], [9.571, 6.758, 7.196], [0.827, 8.563, 7.454], [6.881, 6.059, 6.777], [2.198, 1.442, 6.037], [4.296, 6.48, 5.561], [9.063, 7.247, 0.62], [8.548, 8.705, 8.851], [10.491, 5.327, 2.827], [4.085, 0.983, 2.702], [9.545, 2.808, 3.165], [10.145, 1.649, 0.811], [6.197, 5.986, 0.055], [9.23, 4.846, 5.085], [5.903, 8.486, 4.945], [5.809, 8.636, 10.216]], "Y": [[2.899, 0.142, 4.345], [2.161, 10.368, 7.842], [5.64, 5.187, 8.601], [8.329, 0.959, 2.24], [0.292, 5.907, 0.606]]}}, "run_times": ["melt and quench on the learned potential PET-MAD-S 1.6 (with VASP's single points, to correct its pressure), 6 runs (98 to 101 atoms): 3,896 to 9,522 s each on 4 vCPUs (AMD EPYC, Intel Xeon).", "r²SCAN+rVV10 relaxation in VASP, 6 runs (98 to 101 atoms): 420 to 1,017 s each on 16 vCPUs (AMD EPYC).", "r²SCAN response to a field in VASP, 4 runs (98 to 101 atoms): 870 to 1,689 s each on 16 vCPUs (AMD EPYC, Intel Xeon).", "r²SCAN+rVV10 force constants in VASP, 4 runs (98 to 101 atoms): 830 to 1,391 s each on 16 vCPUs (AMD EPYC, Intel Xeon).", "r²SCAN+rVV10 elastic constants in VASP, 6 runs (98 to 101 atoms): 691 to 1,602 s each on 16 vCPUs (AMD EPYC, Intel Xeon).", "HSE06 levels in VASP, 4 runs (98 to 101 atoms): 93 to 238 s each on 16 vCPUs (AMD EPYC, Intel Xeon).", "r²SCAN optical spectrum in VASP, 4 runs (98 to 101 atoms): 280 to 1,113 s each on 16 vCPUs (AMD EPYC, Intel Xeon)."]}